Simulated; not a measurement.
{"formula": "Fe2Ni", "space_group": "P-3m1", "property": "Bader charges", "method": {"name": "r²SCAN, with Bader's analysis of the density", "program": "our DFT code", "known_error": "In our tests on over 100 crystals, our DFT code's and VASP's mean charges of an element differed by 0.01 e in the median, and by about 0.3 e at most, in perchlorates, where our DFT code's match a calculation with all the electrons."}, "notes": ["A Bader charge is not an oxidation state: in a salt it's usually smaller, and in an alloy it also counts how the atoms share the space.", "Our own script averages the atoms' charges, and gives any maximum of the density on a bond between two like atoms of a non-metal or metalloid to those atoms.", "Electrons between the atoms, as in an electride, count as an atom's unless the density has a maximum there.", "The remaining notes are on the crystal's structure and ground state.", "r²SCAN puts the magnetic metals Cr, Fe and Co too low in energy beside many of their compounds, so one that has been made can seem unstable, most of all where that element is among its competing phases.", "r²SCAN can give a metal moments that are too large, or that the real one lacks, and can choose the wrong order."], "values": {"mean_charges_e": {"Fe": 0.12, "Ni": -0.23}, "mean_basin_volumes_Å3": {"Fe": 11.4, "Ni": 11.7}}, "structure": {"cell": {"a": 2.538, "c": 6.198}, "sites": [["Fe", "2d", "1/3", "2/3", 0.3278], ["Ni", "1a", 0, 0, 0]], "relaxed_in": "r²SCAN", "starting_structure": "a calculated one from the Materials Project"}, "ground_state": {"method": "r²SCAN", "program": "our DFT code", "energy_above_hull_meV_per_atom": 103, "magnetic_order": "ferromagnetic"}, "notes_on_the_results": {"notes": ["The remaining notes are on the crystal's structure and ground state.", "Another structure of this formula, one from Alexandria in space group Cmcm, lies 65 meV per atom below the crystal."]}, "run_times": {"this_property": ["Our DFT code, r²SCAN single point with Bader charges (3 atoms, 6,561 k-points, spin-polarised): 97 s on 4 vCPUs (Intel Xeon)."]}}